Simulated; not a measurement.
{"formula": "LaZrTaN3", "space_group": "P2_1/m", "property": "optical response and colour of a metal", "method": {"name": "r²SCAN", "program": "dft", "known_error": "In our tests on 21 metals, its reflectance near 633 nm missed the measured one by 4 percentage points in the median, but by 19 to 28 in copper, TiN and AuAl₂, and in an earlier test by 38 in VN."}, "notes": ["The spectrum is that of independent particles, without local fields or spin–orbit coupling. The free electrons' damping isn't calculated, but taken as 0.1 eV. The transitions between bands are smeared by 0.1 eV, and their lifetimes, which would smooth peaks and dips, are left out.", "A reflectance is a flat surface's at normal incidence, and the colour is that of its mirror reflection in daylight. They and ε are means over polarisations. The film is free-standing and has that mean ε, and the sunlight is AM1.5G. The sphere is far smaller than the wavelength, and a value for a range is a mean over photon energy.", "r²SCAN misplaces the f levels of La, so the transitions from or to them are unreliable.", "The lowest plasmon is taken as the first energy at which ε₁ rises through zero with an ε₂ under 2, or under 5 if that zero is sharp. The strongest peak of energy loss can lie far higher. Over 8 eV ε₁ often grazes zero, so the plasmon can be many eV wide, and another zero could have counted. Its energy hasn't been tested against measurement."], "structure": {"cell": {"a": 5.803, "b": 3.317, "c": 8.567, "beta": 103.71}, "sites": [["La", "2e", 0.1454, 0.25, 0.1904], ["Zr", "2e", 0.7322, 0.25, 0.4514], ["Ta", "2e", 0.3778, 0.25, 0.86], ["N", "2e", 0.0685, 0.25, 0.6567], ["N", "2e", 0.533, 0.25, 0.6523], ["N", "2e", 0.7321, 0.25, 0.0159]], "relaxed_in": "r²SCAN", "starting_structure": "a calculated one from the Alexandria database"}, "values": {"unscreened_plasma_energy_of_free_electrons_eV": 2.84, "least_unscreened_plasma_energy_over_polarisations_eV": 2.25, "polarisation_of_plasmon_and_onset": "in the direction in which the crystal conducts best", "lowest_plasmon_eV": 13.87, "interband_onset_eV": null, "reflectance_percent": {"450 nm": 35, "550 nm": 34, "633 nm": 34, "650 nm": 34}, "permittivity_at_633_nm": {"ε1": 4.6, "ε2": 8.9}, "interband_ε2": {"0.5 eV": 30, "0.75 eV": 21, "1 eV": 15, "1.25 eV": 14, "1.5 eV": 16, "2 eV": 8.9, "3 eV": 9.3, "5 eV": 6.0}, "colour_CIELAB": {"L*": 65, "a*": 1, "b*": -1, "C*": 1}, "sunlight_absorbed_by_an_opaque_piece_percent": 58, "daylight_through_a_10_nm_film_percent": 44, "width_of_hyperbolic_range_eV": 0.0, "absorption_of_a_small_sphere_in_water_um2_per_um3": {"400 to 700 nm": 14, "700 to 1350 nm": 8.2}, "mean_interband_ε2_from_800_to_2500_nm": 18}, "ground_state": {"method": "r²SCAN", "program": "dft", "energy_above_hull_meV_per_atom": 54, "magnetic_order": "none"}, "notes_on_the_results": {"notes": ["The free electrons' plasma energy is 2.84 eV (3.5 along b, 2.6 at 24° from c and 2.2 at 38° from a). The plasmon is given for light polarised in the direction in which the crystal conducts best. That polarisation's ε₁ first rises through zero at 1.09 eV, but with an ε₂ of 12 that is too damped to count as a plasmon. The lowest zero that is sharp, or has little loss, is the plasmon at 13.87 eV.", "For light polarised in the direction in which the crystal conducts best, the ε₂ of the transitions between bands is already over 1 at 0.3 eV, the lowest energy that is looked at, so no onset is given. A clear window, in which it stays under 1 just above the plasmon, is looked for only where the plasmon lies under 5 eV.", "At 633 nm, by axis, ε is 2.5 + 7.0i perpendicular to the bc plane, 5.6 + 6.4i along b and 5.8 + 13i along c. Depending on the polarisation, the reflectance runs from 28 to 42%, a contrast of 14 points.", "Between 0.5 and 5 eV, a small sphere of it in water absorbs with its most prominent peak at 1.84 eV, where its cross-section for each volume is 14 μm² per μm³ and ε is 0.25 + 8.8i for the polarisation that absorbs most. By 5 eV that cross-section has risen further, to 30. The sphere's plasmon needs ε₁ near −3.5 and a small ε₂.", "From 0.46 eV to 1.09 eV, ε₁ is negative for one polarisation and positive for another, and that is the widest of several such stretches. But to count as hyperbolic it has to be larger in size than ε₂ in both, and no such range is 0.05 eV wide. Within that stretch it comes nearest at 0.84 eV, where ε is −9.4 + 18i along b and 8.8 + 26i nearly perpendicular to the ab plane."]}, "run_times": {"this_property": ["r²SCAN single point with independent-particle optics (12 atoms, 396 k-points, 198-point k-mesh for the optics, 147 bands, k·p interpolation between the k-points): 50 s on 16 vCPUs (AMD EPYC)."]}}